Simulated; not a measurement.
{"formula": "Y4GeTe4", "space_group": "C2/m", "property": "point defect", "of": {"defect": "interstitial H"}, "method": {"name": "HSE06 supercell at one k-point, with the atoms held where r²SCAN+rVV10 left them after a search in PBEsol, and corrected for its size", "program": "VASP 6.6.1, with our DFT code for the band gap and the permittivities, and pydefect 0.10.1 for the correction", "known_error": "Hydrogen's levels were 0.09 eV from measured ones on average in eight semiconductors; those tests had no host whose gap r²SCAN closes."}, "notes": ["A shallow level's depth isn't the hybrid's own, since the model takes its mass and permittivity from the study in r²SCAN."], "caution": "Some of these results are doubtful; see the notes after them.", "structure": {"cell": {"a": 14.326, "b": 4.29, "c": 10.53, "beta": 120.02}, "sites": [["Y", "4i", 0.1922, 0, 0.2917], ["Y", "4i", 0.4102, 0, 0.0944], ["Ge", "2a", 0, 0, 0], ["Te", "4i", 0.1945, 0, 0.7979], ["Te", "4i", 0.3987, 0, 0.5952]], "relaxed_in": "r²SCAN+rVV10", "starting_structure": "a guess, made by putting other elements into another crystal's structure, and relaxing or resizing it with learned potentials"}, "values": {"host_band_gap_eV": 0.17, "stable_charges": [1, 0], "transition_levels": [{"charges": "+1/0", "above_valence_band_eV": 0.17, "below_conduction_band_eV": 0.0, "kind": "shallow donor"}]}, "ground_state": {"method": "r²SCAN+rVV10", "program": "our DFT code", "energy_above_hull_meV_per_atom": 0, "magnetic_order": "none"}, "notes_on_the_results": {"notes": ["Charges from +1 to −1 were calculated, in a supercell of 54 atoms whose images lie 11.3 Å apart. There, at one mean-value k-point, away from Γ, VASP relaxed 13 defect structures with PBEsol, and then, with r²SCAN+rVV10, the best at each charge that the defect held. A relaxation stops, often at its first step in the second functional, once it is predicted to gain under 4 meV more in the first or 8 meV in the second, and that gain is counted. One that runs out of steps may have up to 50 meV left. The size correction (after Kumagai and Oba) uses a static permittivity of 17 to 24 by axis, from our DFT code's perturbation theory with r²SCAN. That functional gives this crystal next to no gap, so the permittivity is a rough one, from a coarse k-mesh that avoids the points of high symmetry.", "VASP then ran HSE06 on three of the defect's structures and on the perfect cell, with the atoms held. Those are the states that were stable in r²SCAN or might become so, and the hybrid hasn't tested any other charge. The valence-band top is the perfect cell's highest level, moved by r²SCAN's step from its k-point to the true top, and the gap of 0.2 eV is HSE06's by our DFT code. Spin–orbit coupling is left out, and may narrow that gap by up to a few tenths of an eV.", "As the Fermi level rises through the gap, the defect's charge goes from +1 to 0. (+1/0) is shallow: no deeper state of its electron was found, and a hydrogen-like model with a calculated band mass of 0.25 free-electron masses binds it by under 0.01 eV. No negative state was found to be stable in the gap (though the crossing (+1/−1) lies only 0.11 eV inside the conduction band).", "Counting from the valence-band top, the study from r²SCAN+rVV10's energies, in the same gap, has (+1/0) shallow, under 0.01 eV from the conduction-band bottom by a hydrogen-like model.", "At a charge of +1, it has 1 Ge at 1.64 Å.", "In HSE06 some of the charge is in a band at a charge of 0, so that state is left out.", "These further numbers aren't settled. A state at a charge of 0 isn't counted, since some of the charge is in a band. If it is counted, then by HSE06's own states, at +1, 0 and −1, (+1/0) lies 0.02 eV inside the conduction band. The energy of so spread an electron depends on the cell. At its one k-point, the perfect crystal's lowest empty level lies 0.25 eV above the conduction-band bottom, and the electron gains up to 0.08 eV by exchange with itself.", "Only its likeliest places were calculated, so a lower one may have been missed. With so narrow a gap in r²SCAN the bands are far from parabolic, so the band mass is rough, and so is a shallow level's depth. Only the nearest neighbours are listed, so longer bonds may be left out.", "In r²SCAN+rVV10 the crystal's bands meet or nearly do, so its step to the valence-band top is rough.", "The remaining notes are on the crystal's structure and ground state.", "The ground state's bands, in r²SCAN+rVV10, touch or overlap only slightly, and that functional can close a real gap."]}, "run_times": {"this_property": ["Our DFT code, r²SCAN single point (9 atoms, 36 k-points): 16 s on 4 vCPUs (Intel Xeon).", "Our DFT code, r²SCAN single point (9 atoms, 300 k-points): 16 s on 16 vCPUs (Intel Xeon).", "Our DFT code, r²SCAN single point with band energies, 2 runs (9 atoms, 180 k-points): 9 s (bands at 27 k-points) and 21 s (bands at 233 k-points) on 16 vCPUs.", "Our DFT code, r²SCAN single point with band energies (9 atoms, 81 k-points, bands at 4 k-points): 22 s on 4 vCPUs (Intel Xeon).", "Our DFT code, HSE06 single point with band energies, 2 runs (9 atoms, 81 k-points, bands at 5 k-points): 3.5 to 4.8 min each on 16 vCPUs.", "Our DFT code, r²SCAN DFPT permittivity and Born charges with their ground state (9 atoms, 30 k-points): 2.5 min on 16 vCPUs (Intel Xeon).", "Our DFT code, r²SCAN DFPT Γ-point phonons with their ground state (9 atoms, 30 k-points): 4.7 min on 16 vCPUs (AMD EPYC).", "pydefect, finite-size charge corrections, 15 runs: 2 to 3 s each on 4 vCPUs, summing to 33 s.", "Its runs, timed or not, include those on the perfect crystal, and the semilocal search for the defect's structures."]}}